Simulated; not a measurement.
{"formula": "Ca2TeBr2", "space_group": "P-3m1", "property": "spin–orbit splittings at the band edges", "method": {"name": "r²SCAN with spin–orbit coupling", "program": "dft", "known_error": "In our tests on 11 semiconductors with no atom heavier than tellurium, r²SCAN's split-off energies were typically 5% under the measured ones (in Carrier and Wei, arXiv:cond-mat/0403409), while its gaps are usually too narrow, and its spin splittings have had only one test against measurement (Sakano et al., arXiv:1205.3005)."}, "notes": ["The bands, and so the gap, were made self-consistent with spin–orbit coupling, with no atom moved.", "The crystal has an inversion, which with time reversal keeps every level twofold, so no band's spins are split.", "The remaining notes are on the crystal's structure and ground state.", "The gap in r²SCAN+rVV10 is typically 20 to 30% too narrow, by our tests.", "With spin–orbit coupling a gap in r²SCAN+rVV10 is usually too narrow, so it needn't be nearer the real one than the gap without."], "caution": "Some of these results are doubtful; see the notes after them.", "values": {"r²SCAN_gap_without_the_coupling_eV": 2.92, "r²SCAN_gap_with_the_coupling_eV": 2.67, "valence_top_at": "Γ", "conduction_bottom_at": "M", "valence_spin_splitting_meV": 0, "valence_spin_splitting_coefficient_α_eV_Å": 0, "conduction_spin_splitting_meV": 0, "conduction_spin_splitting_coefficient_α_eV_Å": 0}, "structure": {"cell": {"a": 4.376, "c": 9.704}, "sites": [["Ca", "2d", "1/3", "2/3", 0.1945], ["Te", "1a", 0, 0, 0], ["Br", "2d", "1/3", "2/3", 0.6552]], "relaxed_in": "r²SCAN+rVV10", "starting_structure": "a calculated one from the Alexandria database"}, "ground_state": {"method": "r²SCAN+rVV10", "program": "dft", "energy_above_hull_meV_per_atom": 11, "magnetic_order": "none"}, "notes_on_the_results": {"notes": ["Without the coupling, the valence edge at Γ has three levels within 690 meV. With it, the second pair of levels there lies 361 meV lower than the first, and the third 1.10 eV lower. The closest fit to one threefold level has a split-off energy of 682 meV. That doesn't count as a value, since levels so far apart may be unrelated, and fit by chance.", "Without the coupling, the conduction edge isn't a threefold level that lies clear of the other bands, so it gets no split-off energy."]}, "run_times": {"this_property": ["r²SCAN single point, 2 runs (5 atoms): 5 s (243 k-points) and 8 s (81 k-points) on 4 vCPUs (Intel Xeon).", "r²SCAN single point with band energies, 2 runs (5 atoms, 81 k-points): 9 s (bands at 27 k-points) and 19 s (bands at 69 k-points) on 4 vCPUs (Intel Xeon).", "r²SCAN+SOC single point with band energies (5 atoms, 81 k-points, with a search for the band edges over many further k-points): 7 s on 16 vCPUs (Intel Xeon).", "Together these used 4.6 vCPU-minutes."]}}